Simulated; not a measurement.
{"formula": "Cu2In2Se3S", "space_group": "C2", "property": "point defect", "of": {"defect": "In vacancy"}, "method": {"name": "HSE06 supercell at one k-point, with the atoms held where r²SCAN left them after a search in PBEsol, and corrected for its size", "program": "VASP 6.6.1, with our DFT code for the band gap and the permittivities, and pydefect 0.10.1 for the correction", "known_error": "This sort of defect wasn't checked systematically, but donors' levels deeper than 0.1 eV were 0.3 eV from measured ones on average, and anion vacancies' 0.5 eV."}, "notes": ["Charges from +1 to −3 were calculated, in a supercell of 48 atoms whose images lie 10.7 Å apart. There, at one mean-value k-point, away from Γ, VASP relaxed 35 defect structures with PBEsol, and then, with r²SCAN, the best at each charge that the defect held. A relaxation stops, often at its first step in the second functional, once it is predicted to gain under 4 meV more in the first or 8 meV in the second, and that gain is counted. One that runs out of steps may have up to 50 meV left. The size correction (after Kumagai and Oba) uses a static permittivity of 12.3 to 13.2 by axis, from our DFT code's perturbation theory with r²SCAN. That functional gives this crystal a direct gap of only 0.15 eV, so the permittivity is a rough one, from a coarse k-mesh that avoids the points of high symmetry.", "The remaining notes are on the crystal's structure and ground state.", "r²SCAN puts Cu's and Ag's filled d levels too high, so such a compound's gap is typically 0.6 to 1.1 eV too narrow, and can close."], "caution": "Some of these results are doubtful; see the notes after them.", "structure": {"cell": {"a": 12.878, "b": 5.727, "c": 5.736, "beta": 116.42}, "sites": [["Cu", "4c", 0.118, 0, 0.8516], ["In", "4c", 0.1237, 0.4808, 0.3776], ["Se", "2a", 0, 0.7674, 0], ["Se", "4c", 0.2502, 0.2362, 0.2175], ["S", "2b", 0, 0.215, 0.5]], "relaxed_in": "r²SCAN", "starting_structure": "a calculated one, made by putting other elements into a structure from the Materials Project or the Crystallography Open Database and relaxing it with the learned potential PET-OMat"}, "values": {"host_band_gap_eV": 0.88, "stable_charges": null, "transition_levels": [{"charges": "0/-1", "above_valence_band_eV": null, "below_conduction_band_eV": null}, {"charges": "-1/-2", "above_valence_band_eV": null, "below_conduction_band_eV": null}, {"charges": "-2/-3", "above_valence_band_eV": null, "below_conduction_band_eV": null}]}, "ground_state": {"method": "r²SCAN", "program": "our DFT code", "energy_above_hull_meV_per_atom": 2, "magnetic_order": "none"}, "notes_on_the_results": {"notes": ["VASP then ran HSE06 on five of the defect's structures and on the perfect cell, with the atoms held. Those are the states that were stable in r²SCAN or might become so, and the hybrid hasn't tested any other charge. The valence-band top is the perfect cell's highest level, moved by r²SCAN's step from its k-point to the true top, and the gap of 0.9 eV is HSE06's by our DFT code.", "A carrier is widely spread in the hybrid. In so small a cell its exchange with itself and the size correction then make its level too deep, so that isn't settled. In our tests such acceptors came out 0.15 to 0.35 eV deeper than measured.", "As the Fermi level rises through the gap, the defect's charge seems to go from 0 to −1, then −2, then −3. (0/−1) isn't settled, and came out 0.38 eV above the valence-band top and 0.50 eV below the conduction-band bottom. (−1/−2) isn't settled, and came out 0.52 eV above the valence-band top and 0.36 eV below the conduction-band bottom. (−2/−3) isn't settled, and came out 0.88 eV above the valence-band top and 0.00 eV below the conduction-band bottom. No positive state was found to be stable in the gap.", "Counting from the valence-band top, the study from r²SCAN's energies, in the same gap, has (0/−1) at 0.14 eV; (−1/−3) at 0.69 eV.", "At a charge of −3, its nearest S (at first 2.52 Å away) moves about 0.05 Å inwards, and its 3 nearest Se (at first 2.61 Å away) move about 0.25 Å inwards. At a charge of −2, with one unpaired electron and 34% of the atoms' spin on one Se and two Cu, its nearest S (at first 2.52 Å away) moves about 0.05 Å inwards, and its 3 nearest Se (at first 2.61 Å away) move about 0.25 Å inwards. At a charge of −1, its nearest S (at first 2.52 Å away) moves about 0.1 Å inwards, and its 3 nearest Se (at first 2.61 Å away) move by 0.2 to 0.7 Å inwards, and two Se have formed a bond of 2.58 Å. At a charge of 0, with one unpaired electron and 56% of the atoms' spin on one S, three Cu and one Se, its nearest S (at first 2.52 Å away) moves by under 0.05 Å on average, and its 3 nearest Se (at first 2.61 Å away) move by 0.2 to 0.7 Å inwards, and two Se have formed a bond of 2.54 Å.", "At a charge of 0 and −2 a carrier has a wide orbital, which in so small a cell gains up to 0.12 eV too much by exchange with itself, so it may be bound that much less.", "At a charge of −1 or above, the vacancy's holes can bond the anions around it in many ways. So further starting structures brought those anions together, or moved one towards the empty site. The most promising new structures, if any, were also relaxed in r²SCAN, and count where it finds them clearly lower. A still lower one isn't ruled out. That near the conduction-band bottom, and at so high a charge, (−2/−3) may not lie in the gap at all, given the error of the correction for the cell's size.", "The study in r²SCAN has these doubts, which the hybrid hasn't tested. With the Fermi level at the conduction-band bottom, Cu on In's site and a distant vacancy of Cu together cost 1.2 eV less, so there this vacancy may turn into such a pair."]}, "run_times": {"this_property": ["Our DFT code, r²SCAN single point (8 atoms, 48 k-points): 13 s on 4 vCPUs (AMD EPYC).", "Our DFT code, HSE06 single point, 2 runs (8 atoms, 75 k-points): 71 s to 1.7 min each on 16 vCPUs (AMD EPYC).", "Our DFT code, HSE06 single point with band energies (8 atoms, 75 k-points, bands at 5 k-points): 98 s on 16 vCPUs (AMD EPYC).", "Our DFT code, r²SCAN single point with band energies (8 atoms, 5×5×5 k-mesh, bands at 4 k-points): 17 s on 4 vCPUs (AMD EPYC).", "Our DFT code, r²SCAN DFPT permittivity and Born charges with their ground state (8 atoms, 50 k-points): 2.9 min on 16 vCPUs (AMD EPYC).", "Our DFT code, r²SCAN DFPT Γ-point phonons with their ground state (8 atoms, 50 k-points): 15 min on 16 vCPUs (AMD EPYC).", "pydefect, finite-size charge corrections, 42 runs: 2 to 3 s each on 4 vCPUs, summing to 90 s.", "Its runs, timed or not, include those on the perfect crystal, and the semilocal search for the defect's structures."]}}